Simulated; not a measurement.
{"formula": "C13H10Cl2O3S", "space_group": "P-1", "property": "relaxed structure and formation energy", "method": {"name": "r²SCAN+rVV10", "program": "dft", "known_error": "On molecular and organic crystals with hydrogen in our tests, none with a Hubbard U, it put 14 formation energies 0.1 eV per atom below their measured enthalpies, and made volumes 5% too small, on average. Its competing phases and elements may have used any of our builds. Put on one zero, their energies agreed within 0.13 meV per atom in nine of ten, but about one magnetic run in fifty ended in another state."}, "notes": ["The hull is built from a list of measured and predicted phases of these elements, in the same method. Most of those were relaxed by a learned potential and then loosely by DFT, which in a few left the potential's cell as it was.", "The formation energy leaves out zero-point energy, which matters with so much hydrogen.", "The cohesive energy is relative to free atoms, and not to free molecules.", "An organic compound can lie far above the hull and still keep, since its bonds change only over high barriers.", "The groups are judged by their atoms' distances, and leave out bonds to metals.", "A label such as C1 counts that element's sites, in the structure's order.", "The formation energy is relative to graphite, H₂ molecules, O₂ molecules, orthorhombic S₈ and Cl₂ molecules.", "Our list of phases has no other structure of this formula, so none was compared.", "In a crystal of molecules, the gap in r²SCAN+rVV10 was typically 35 to 45% narrower than by G₀W₀ in our tests."], "values": {"formation_energy_eV_per_atom": -0.208, "energy_above_hull_meV_per_atom": 261, "cohesive_energy_eV_per_atom": 4.96, "band_gap_eV": 3.92, "gap_is_direct": true, "least_direct_gap_eV": 3.92, "density_g_per_cm3": 1.66, "volume_Å3_per_atom": 10.96, "magnetic_order": "none", "covalent_groups_of_non_metals_per_formula_unit": {"C13H10Cl2O3S": 1}, "dimensions_of_bonding": 0, "is_polar": false, "nearest_neighbours_Å": {"C–H": 1.08, "C–C": 1.38, "C–O": 1.39, "O–S": 1.43, "C–Cl": 1.72}, "neighbours": {"C1": "3 C (2 at 1.40 and 1 at 1.49 Å)", "C2, C3, C4, C8, C9, C10 and C11": "1 H at 1.08 Å and 2 C at 1.38 to 1.40 Å (C–C–C 118 to 121°)", "C5": "3 H at 1.09 Å and 1 C at 1.49 Å", "C6": "2 C at 1.39 and 1.40 Å (122° apart) and 1 S at 1.74 Å", "C7 and C12": "2 C at 1.39 Å (120 to 122° apart) and 1 Cl at 1.72 to 1.73 Å", "C13": "2 C at 1.39 Å and 1 O at 1.39 Å", "H1, H2, H3, H4, H5, H6, H7, H8, H9 and H10": "1 C at 1.08 to 1.09 Å", "O1 and O2": "1 S at 1.43 Å", "O3": "1 C at 1.39 Å and 1 S at 1.64 Å (C–O–S 117°)", "S": "3 O (2 at 1.43 and 1 at 1.64 Å, the nearest two 121° apart) and 1 C at 1.74 Å", "Cl1 and Cl2": "1 C at 1.72 to 1.73 Å"}, "lowest_mixture_of_other_formulas": [{"formula": "C", "share_of_atoms": 0.431}, {"formula": "(H3O)Cl", "space_group": "R3m", "share_of_atoms": 0.259, "formation_energy_eV_per_atom": -0.969, "structure_is_from": "the Materials Project"}, {"formula": "(H3O)Cl·2H2O", "space_group": "Cc", "share_of_atoms": 0.19, "formation_energy_eV_per_atom": -1.036, "structure_is_from": "the Materials Project"}, {"formula": "CH4", "space_group": "I-43m", "share_of_atoms": 0.086, "formation_energy_eV_per_atom": -0.258, "structure_is_from": "the Materials Project"}, {"formula": "S", "share_of_atoms": 0.035}], "energy_above_that_mixture_meV_per_atom": 261}, "structure": {"cell": {"a": 7.712, "b": 8.33, "c": 10.471, "alpha": 99.31, "beta": 94.83, "gamma": 105}, "sites": [["C", "2i", 0.0404, 0.2664, 0.0576], ["C", "2i", 0.0476, 0.5975, 0.7459], ["C", "2i", 0.0721, 0.3287, 0.1922], ["C", "2i", 0.1147, 0.7198, 0.0139], ["C", "2i", 0.1726, 0.1892, 0.9924], ["C", "2i", 0.2005, 0.5843, 0.8202], ["C", "2i", 0.2427, 0.913, 0.4534], ["C", "2i", 0.2361, 0.6455, 0.9543], ["C", "2i", 0.2672, 0.7577, 0.4006], ["C", "2i", 0.3018, 0.9885, 0.5833], ["C", "2i", 0.3481, 0.6735, 0.4812], ["C", "2i", 0.3837, 0.9034, 0.6625], ["C", "2i", 0.4045, 0.7449, 0.612], ["H", "2i", 0.0231, 0.5497, 0.6416], ["H", "2i", 0.1165, 0.1204, 0.8937], ["H", "2i", 0.1406, 0.7697, 0.1179], ["H", "2i", 0.1924, 0.3192, 0.2483], ["H", "2i", 0.2151, 0.103, 0.0485], ["H", "2i", 0.2245, 0.7026, 0.2984], ["H", "2i", 0.2949, 0.2878, 0.986], ["H", "2i", 0.2852, 0.1114, 0.6218], ["H", "2i", 0.3554, 0.6342, 1.0106], ["H", "2i", 0.3669, 0.5512, 0.4435], ["O", "2i", 0.2588, 0.3813, 0.6235], ["O", "2i", 0.4769, 0.4531, 0.8271], ["O", "2i", 0.486, 0.6618, 0.6935], ["S", "2i", 0.3537, 0.4986, 0.7393], ["Cl", "2i", 0.1379, 0.0182, 0.3549], ["Cl", "2i", 0.4629, 0.9969, 0.8233]], "relaxed_in": "r²SCAN+rVV10", "before_relaxation": {"source": "a measured one from the Crystallography Open Database", "space_group": "P-1", "cell": {"a": 7.731, "b": 8.372, "c": 10.706, "alpha": 99.08, "beta": 96.12, "gamma": 103.13}, "sites": [["C", "2i", 0.037, 0.2699, 0.0553], ["C", "2i", 0.0464, 0.6008, 0.7493], ["C", "2i", 0.0729, 0.3289, 0.1868], ["C", "2i", 0.1225, 0.7173, 0.0122], ["C", "2i", 0.169, 0.1949, 0.9878], ["C", "2i", 0.2037, 0.5886, 0.8195], ["C", "2i", 0.2433, 0.9169, 0.4534], ["C", "2i", 0.244, 0.6466, 0.9507], ["C", "2i", 0.2659, 0.7609, 0.4035], ["C", "2i", 0.3004, 0.9906, 0.5809], ["C", "2i", 0.3446, 0.6747, 0.4844], ["C", "2i", 0.3793, 0.9034, 0.6605], ["C", "2i", 0.3986, 0.745, 0.6124], ["H", "2i", 0.022, 0.563, 0.6578], ["H", "2i", 0.126, 0.146, 0.905], ["H", "2i", 0.152, 0.756, 0.102], ["H", "2i", 0.18, 0.323, 0.232], ["H", "2i", 0.202, 0.113, 0.028], ["H", "2i", 0.231, 0.714, 0.315], ["H", "2i", 0.273, 0.276, 0.981], ["H", "2i", 0.286, 0.099, 0.6125], ["H", "2i", 0.35, 0.638, 0.999], ["H", "2i", 0.356, 0.564, 0.4545], ["O", "2i", 0.2596, 0.3893, 0.6254], ["O", "2i", 0.4789, 0.4539, 0.8235], ["O", "2i", 0.4811, 0.6608, 0.6949], ["S", "2i", 0.3551, 0.5028, 0.7381], ["Cl", "2i", 0.1418, 0.024, 0.3535], ["Cl", "2i", 0.4568, 0.9943, 0.8186]]}}, "measured": ["Measured at 100 K: a = 7.731 Å, b = 8.372 Å, c = 10.706 Å, α = 99.08°, β = 96.12° and γ = 103.13° (Acta Crystallographica E, 2003; COD 2202774). The relaxed volume is 3.6% smaller. In the measured cell, the relaxed fractional coordinates put every atom but H within 0.09 Å of its measured place, and every H within 0.27 Å. A measured place of H is often rough, above all where it was found with X-rays, which hardly see H and put it too near the atom that it is bonded to."], "notes_on_the_results": {"notes": ["DFT reaches this structure both by itself and after a learned potential has taken the relaxation's first steps. No distortion of lower symmetry was looked for, except any that an order of spins or orbitals brings, so the crystal may be unstable against one.", "The strongest bonds, judged by their lengths, form separate C₁₃H₁₀O₃SCl₂ groups, and the shortest contact between those is H–H at 2.15 Å. Between atoms other than H it is C–C at 3.32 Å.", "No moments survive from a start with parallel spins.", "The band gap is direct, at the zone-boundary point k = (0.5, −0.5, 0.5). The valence bands are as high at the zone-boundary point k = (0.5, −0.5, 0), to within 0.01 eV. Here k is in the reciprocal axes of the conventional cell."]}, "run_times": {"relaxation_and_ground_state": ["The learned potential PET-MAD, first guess at the structure, which DFT may not use (58 atoms): 26 s on 4 vCPUs (Intel Xeon).", "r²SCAN+rVV10 single point, 2 runs (58 atoms, 18 k-points, spin-polarised): 16 to 23 s each on 16 vCPUs.", "r²SCAN+rVV10 relaxation, 4 runs (58 atoms): from 12 s (18 k-points, 2 steps) to 39 s (18 k-points, 16 steps) on 16 vCPUs (AMD EPYC), summing to 98 s.", "r²SCAN+rVV10 single point with band energies, 3 runs (58 atoms, 18 k-points): from 11 s (bands at 15 k-points) to 28 s (bands at 95 k-points) on 16 vCPUs (AMD EPYC), summing to 52 s.", "Together these used 52 vCPU-minutes."]}}